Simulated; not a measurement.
{"formula": "TlHg2UF6", "space_group": "Fm-3m", "property": "effective masses", "method": {"name": "r²SCAN+U without spin–orbit coupling or phonons, as the bare bands' conductivity masses, averaged over each edge's carriers at 300 K", "program": "The DFT code and BoltzTraP2 26.3.1"}, "notes": ["The distance to the next band is the least at one k-point, among the states within 0.1 eV of the edge.", "A density-of-states mass is that of one band with both spins which would hold as many carriers.", "The moments are held in their order, which a real crystal may have lost at 300 K. Another order, even of nearly the same energy, can halve or double a heavy mass.", "Values are capped at 50 mₑ. A heavier mass is only rough, and the interpolation's noise can make it far too light.", "These masses can depend strongly on the U, and with the same U two codes differed by a quarter in one of our tests. Real carriers in such a crystal may hop as small polarons, which are left out.", "In reality an actinide's 5f bands are much changed by spin–orbit coupling and by correlation, which are left out, so the figures for any edge that is made of them are only a rough guide.", "The remaining notes are on the crystal's structure and ground state.", "The ground state's moments on uranium are the spins alone, without the orbital moments that spin–orbit coupling brings. The real moments on uranium, and their order, may be quite different, or they may vanish.", "In our tests on UO₂, CeO₂ and CeF₃, the gap in r²SCAN+U was about 1 to 3 eV too narrow (against the measured gaps in Chen and Kaltsoyannis, J. Phys. Chem. C 126, 11426, 2022; Lukens et al., Chemical Science, 2023; and Itoh et al., Journal of Luminescence, 2009).", "With spin–orbit coupling a gap in r²SCAN+U is usually too narrow, so it needn't be nearer the real one than the gap without.", "r²SCAN+U can choose the wrong magnetic order, or give one to a crystal that really has none."], "caution": "Some of these results are doubtful; see the notes after them.", "values": {"electron_mass_mₑ": "over 50", "electron_density_of_states_mass_mₑ": 38, "effective_density_of_conduction_states_at_300_K_per_cm3": 5.9e+21, "conduction_bottom_at": "X", "distance_to_the_next_conduction_band_of_its_spin_eV": 0.0, "distance_to_the_conduction_bottom_of_the_other_spin_eV": 0.07, "hole_mass_mₑ": 6.3, "hole_density_of_states_mass_mₑ": 5.6, "effective_density_of_valence_states_at_300_K_per_cm3": 3.3e+20, "valence_top_at": "Γ", "distance_to_the_next_valence_band_of_its_spin_eV": 0.23, "distance_to_the_valence_top_of_the_other_spin_eV": 0.07}, "structure": {"cell": {"a": 9.83}, "sites": [["Tl", "4a", 0, 0, 0], ["Hg", "8c", 0.25, 0.25, 0.25], ["U", "4b", 0.5, 0.5, 0.5], ["F", "24e", 0.288, 0, 0]], "relaxed_in": "r²SCAN+U (U = 1 eV on uranium)", "starting_structure": "a calculated one from the Alexandria database"}, "ground_state": {"method": "r²SCAN+U", "program": "dft", "energy_above_hull_meV_per_atom": 86, "magnetic_order": "ferromagnetic", "kind_of_order_is_decided_in_this_method": false}, "notes_on_the_results": {"notes": ["Electrons, whose edge lies at X: 210 mₑ in all directions. Their density-of-states mass, that of one band with both spins which would hold as many carriers as all their valleys do, is 38.1 mₑ. Two bands of one spin meet at the edge, to within 5 meV. The other spin's edge lies about 0.07 eV higher.", "The remaining notes are on the crystal's structure and ground state.", "The magnetic order is undecided, since the lowest states are too close to rank with confidence.", "The gap depends on the order: in r²SCAN+U and on the same k-points, another state, with opposed spins and no net moment, has a gap that is 0.06 eV wider."], "on_the_method": {"known_error": "We have no test on magnets or on bands as narrow as its electrons' and holes', whose masses depend strongly on the functional and the U, and whose real carriers often hop as small polarons."}}, "run_times": {"this_property": ["r²SCAN+U single point with band energies, 3 runs (10 atoms, 6×6×6 k-mesh, spin-polarised): from 34 s (bands at 1 k-point) to 57 s (bands at 16 k-points) on 4 vCPUs (Intel Xeon), summing to 2.1 min.", "r²SCAN+U single point with band energies, 3 runs (10 atoms, 6×6×6 k-mesh, spin-polarised): from 29 s (bands at 92 k-points) to 64 s (bands at 320 k-points) on 16 vCPUs (Intel Xeon), summing to 2.5 min.", "BoltzTraP2, band interpolation and Boltzmann transport (10 atoms, 13 bands, 94 irreducible k-points): 6 s on 4 vCPUs (AMD EPYC).", "Together these used 49 vCPU-minutes."]}}